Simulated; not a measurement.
{"formula": "Na3V3O8", "space_group": "C2/m", "property": "electric field gradients and quadrupole couplings", "method": {"name": "r²SCAN+U (U = 1 eV on V)", "program": "dft", "known_error": "In our tests on 74 crystals, none a known magnet or with a U, 83 quadrupole couplings lay typically 10% from the measured ones, but small ones can be far off, and in four salts with nearly degenerate d orbitals Fe's Mössbauer splittings were mostly 1.6 to 3 times too large."}, "notes": ["The gradients are for atoms at rest. Vzz is the tensor's principal value of largest size. A coupling is the size of eQVzz/h, for the isotope's tabulated quadrupole moment Q (Stone, IAEA, INDC(NDS)-0833, 2021). A site's number counts its element's sites in the structure's order.", "The gradients are those of the magnetic state, whose order, uneven filling of the orbitals or slight distortion can give a site a gradient or an asymmetry that the structure's symmetry forbids. Where it makes a site's atoms differ, the largest is given. An NQR line leaves out the hyperfine field of that order, which would split it.", "The remaining notes are on the crystal's structure and ground state.", "In our tests on oxides, the gap in r²SCAN with a U missed measured ones by 0.5 eV on average, and was about as often too wide as too narrow.", "r²SCAN+U can choose the wrong magnetic order, or give one to a crystal that really has none."], "caution": "The crystal's structure or ground state is in some doubt; see the notes after the results.", "structure": {"cell": {"a": 8.979, "b": 5.624, "c": 6.976, "beta": 91.68}, "sites": [["Na", "2a", 0, 0, 0], ["Na", "4i", 0.3129, 0, 0.7557], ["V", "2c", 0, 0, 0.5], ["V", "4i", 0.3502, 0, 0.2769], ["O", "4i", 0.2214, 0, 0.4487], ["O", "4i", 0.2601, 0, 0.0669], ["O", "8j", 0.0355, 0.2467, 0.7041]], "relaxed_in": "r²SCAN+U (U = 1 eV on V)", "starting_structure": "a calculated one from the Alexandria database"}, "values": {"sites": {"Na1": {"Vzz_1e21_V_per_m2": 1.09, "asymmetry": 0.49, "Vzz_axis": "along b", "isotope": "23Na", "quadrupole_coupling_size_MHz": 2.73, "highest_NQR_line_MHz": 1.42}, "Na2": {"Vzz_1e21_V_per_m2": -1.81, "asymmetry": 0.44, "Vzz_axis": "along c (towards a neighbouring O)", "isotope": "23Na", "quadrupole_coupling_size_MHz": 4.54, "highest_NQR_line_MHz": 2.34}, "V1": {"Vzz_1e21_V_per_m2": -9.72, "asymmetry": 0.05, "isotope": "51V", "quadrupole_coupling_size_MHz": 12.2, "highest_NQR_line_MHz": 2.62}, "V2": {"Vzz_1e21_V_per_m2": -0.89, "asymmetry": 0.64, "isotope": "51V", "quadrupole_coupling_size_MHz": 1.12, "highest_NQR_line_MHz": 0.23}, "O1": {"Vzz_1e21_V_per_m2": 2.49, "asymmetry": 0.78, "isotope": "17O", "quadrupole_coupling_size_MHz": 1.54, "highest_NQR_line_MHz": 0.423}, "O2": {"Vzz_1e21_V_per_m2": 0.65, "asymmetry": 0.69, "isotope": "17O", "quadrupole_coupling_size_MHz": 0.402, "highest_NQR_line_MHz": 0.112}, "O3": {"Vzz_1e21_V_per_m2": 3.04, "asymmetry": 0.27, "isotope": "17O", "quadrupole_coupling_size_MHz": 1.88, "highest_NQR_line_MHz": 0.557}}}, "ground_state": {"method": "r²SCAN+U", "program": "dft", "energy_above_hull_meV_per_atom": 8, "magnetic_order": "antiferromagnetic"}, "notes_on_the_results": {"notes": ["The remaining notes are on the crystal's structure and ground state.", "Another structure of this formula, one built by analogy with a form of Na₃VP₂O₈, in space group C2/c, lies 5 meV per atom below the crystal.", "The electrons with a U may settle in several states, and this is the lowest that a search found in this cell."]}, "run_times": {"this_property": ["r²SCAN+U single point with electric field gradients (28 atoms, 144 k-points, spin-polarised): 29 s on 16 vCPUs (AMD EPYC)."]}}